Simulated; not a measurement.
{"formula": "CuInS2", "space_group": "I-42d", "property": "the electronic and static permittivities, Born charges and optical vibrations at Γ", "method": {"name": "the dielectric response, starting from the crystal as relaxed in HSEsol", "program": "our DFT code", "run_in": "HSEsol", "as_run": ["Our DFT code calculated the response to a field and the vibrations at Γ by perturbation theory in HSEsol, for the relaxed crystal. The force constants come from a coarser k-mesh than usual, and are corrected by the change that r²SCAN shows between the two."], "by_quantity": ["birefringence: HSEsol, of the electrons alone, at long wavelengths; in size", "refractive index: HSEsol, of the electrons alone, at long wavelengths"], "in_general": "Perturbation theory gives the electronic permittivity and, except in most magnets, the Born charges. Where it can't take the ground state's functional, another stands in. Harmonic vibrations give the ions' part. Against measurements, r²SCAN's electronic permittivity was typically 5% off (HSE06's 2%), at worst 31% high or 66% low, and the top frequency 3%. Across 120 crystals, r²SCAN's static permittivity was typically 4% off below 20, and 21% above. Our DFT code gives the electrons' response and force constants. A repeat uses VASP. Our own scripts take slopes where runs give only forces or Berry phases, impose symmetry and sum rules, find the modes, and apply Gonze and Lee's formulas."}, "notes": ["Our DFT code calculated the response to a field and the vibrations at Γ by perturbation theory in HSEsol, for the relaxed crystal. The force constants come from a coarser k-mesh than usual, and are corrected by the change that r²SCAN shows between the two."], "structure": {"cell": {"a": 5.481, "c": 11.068}, "sites": [["Cu", "4a", 0, 0, 0], ["In", "4b", 0, 0, 0.5], ["S", "8d", 0.226, 0.25, 0.125]], "relaxed_in": "HSEsol", "starting_structure": "a measured one from the Crystallography Open Database"}, "values": {"electronic_permittivity": 6.8, "static_permittivity": 9.4, "refractive_index": 2.607, "birefringence": 0.015, "lowest_optical_vibration_at_Γ_in_cm⁻¹": 74, "highest_vibration_at_Γ_without_the_longitudinal_shift_in_cm⁻¹": 335, "highest_vibration_at_Γ_with_the_longitudinal_shift_in_cm⁻¹": 357}, "notes_on_the_results": {"notes": ["Electronic permittivity ε∞, with the ions held: 6.83 in the plane of a and b and 6.75 along c, with a mean of 6.80. Well below the gap and above the vibrations, the mean gives a refractive index of 2.607, and the birefringence is 0.015, with the lower index for a field along c.", "Born charges in e, as means over directions: Cu +0.80, In +2.89, S −1.84 (principal values −2.54, −1.68 and −1.31).", "Static permittivity, with the ions free and the cell held: 9.14 in the plane of a and b and 9.92 along c, with a mean of 9.40. Of the 2.60 that the ions add to the mean, 0.83 comes from the vibration at 250 cm⁻¹ (kinetic energy 78% S and 15% Cu), 0.63 from that at 244 cm⁻¹ (74% S and 20% Cu) and 0.54 from that at 303 cm⁻¹ (80% S and 18% In). The lowest vibration that adds 0.1 or more is at 84 cm⁻¹ (53% Cu, 36% In and 12% S), and adds 0.18. The polar vibrations' mean frequency, weighted by what each adds and taken over inverse squares, is 207 cm⁻¹.", "Optical vibrations at Γ, without the longitudinal shift, in cm⁻¹: 74* (×2), 84*, 92* (×2), 95, 143* (×2), 163, 244*, 250* (×2), 280, 301, 303* (×2), 329* (×2), 333*, 334, 335. Those marked * are infrared-active. The lowest one's kinetic energy is 58% Cu, 28% In and 14% S, and the highest one's 100% S. With the field that a long polar wave brings, the highest frequency in any direction is 357 cm⁻¹, and that vibration's kinetic energy is 84% S and 16% In."]}, "run_times": {"this_calculation": ["Our DFT code, HSEsol DFPT Γ-point phonons with their ground state (8 atoms, 32 k-points): 7.5 min on 16 vCPUs (Intel Xeon).", "Our DFT code, r²SCAN DFPT Γ-point phonons with their ground state (8 atoms, 32 k-points): 2.6 min on 4 vCPUs (Intel Xeon).", "Our DFT code, r²SCAN DFPT Γ-point phonons with their ground state (8 atoms, 245 k-points): 2.1 min on 16 vCPUs (AMD EPYC).", "Our DFT code, HSEsol single point (8 atoms, 75 k-points): 50 s on 16 vCPUs (AMD EPYC).", "Our DFT code, HSEsol DFPT permittivity and Born charges with their ground state (8 atoms, 75 k-points, 672-point non-uniform k-mesh for the field's response in a reduced basis, 3×3×3 k-mesh for the exact exchange in that response): 15 min on 32 vCPUs (AMD EPYC).", "Together these used 11 vCPU-hours."]}}